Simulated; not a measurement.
{"formula": "ZnN2H4Te", "space_group": "P2_1", "property": "second-order optical susceptibility", "method": {"name": "r²SCAN perturbation theory to third order, for the electrons at low frequency with the ions held, on the structure from r²SCAN+rVV10", "program": "The DFT code, with our own scripts for the figures over directions", "known_error": "In our tests on 17 crystals with gaps over 1.5 eV in r²SCAN, a main entry was typically 15% from the one measured with infrared light and at worst 3 times it, in NaNO₂, and small entries were far rougher."}, "notes": ["The response has local fields but no excitons, and keeps r²SCAN's own gap, which is about 2.9 eV on its k-mesh, though a mesh can miss the band edges.", "d is half of χ⁽²⁾, in Voigt's notation with x along a, y along b and z normal to both. Symmetry, and Kleinman's at low frequency, gives the entries that aren't listed, and all change sign in the inverted crystal.", "A powder's d is Kurtz and Perry's root mean square over orientations, which ignores phase matching. The largest d is a size, without its sign.", "Miller's ratio is the powder's d over the cube of the mean linear susceptibility.", "The groups that contain hydrogen are held in one orientation here. In a real crystal such groups often turn or are disordered, which can average their share of the effect away.", "The values leave out spin–orbit coupling.", "The remaining notes are on the crystal's structure and ground state.", "The gap in r²SCAN+rVV10 is typically 20 to 30% too narrow, by our tests."], "structure": {"cell": {"a": 4.188, "b": 6.849, "c": 7.224, "beta": 99.5}, "sites": [["Zn", "2a", 0.2317, 0, 0.4484], ["N", "2a", 0.165, 0.8788, 0.1809], ["N", "2a", 0.3928, 0.9531, 0.0681], ["H", "2a", 0.0718, 0.3983, 0.8819], ["H", "2a", 0.203, 0.7319, 0.1967], ["H", "2a", 0.2943, 0.9363, 0.9297], ["H", "2a", 0.4053, 0.1002, 0.0921], ["Te", "2a", 0.2148, 0.3742, 0.3699]], "relaxed_in": "r²SCAN+rVV10", "starting_structure": "a measured one from the Crystallography Open Database"}, "values": {"powder_d_pm_per_V": 4.73, "largest_d_with_pump_and_harmonic_polarised_alike_pm_per_V": 7.09, "light_polarised_for_that_d": "at θ = 88° from z and φ = 31° from x", "d_pm_per_V": {"d16": -6.95, "d22": 5.99, "d23": -1.19, "d14": -0.25}, "refractive_indices_for_light_polarised": {"at θ = 1° from z and φ = 0° from x": 1.919, "along b": 2.192, "at θ = 89° from z and φ = 180° from x": 2.278}, "miller_ratio_pm_per_V": 0.105}, "ground_state": {"method": "r²SCAN+rVV10", "program": "dft", "energy_above_hull_meV_per_atom": 134, "magnetic_order": "none"}, "run_times": {"this_property": ["r²SCAN DFPT Raman tensors and χ⁽²⁾ with their ground state (16 atoms, 96 k-points, 270-point k-mesh for the density and further k-points of its own for the field's response): 3.6 min on 16 vCPUs (AMD EPYC)."]}}